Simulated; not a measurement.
{"formula": "K8Bi2Se", "space_group": "Immm", "property": "refractive index and optical absorption", "method": {"name": "r²SCAN+rVV10 by independent particles, moved to HSE06's gap, without excitons, local fields, phonons or spin–orbit coupling", "program": "dft", "known_error": "In our test on PbTe, whose gap spin–orbit coupling nearly closes, this method falsely made it a solar cell of 28% efficiency."}, "notes": ["If p, d or f levels of Bi form a band edge, spin–orbit coupling mixes them, which can shrink the spread between polarisations.", "The onsets share the error of HSE06's gap. In our tests on 56 compounds of Tl, Pb or Bi, HSE06 without spin–orbit coupling missed the measured gap by 0.5 eV on average, and was usually too wide.", "The remaining notes are on the crystal's structure and ground state.", "The ground state's two gaps alone don't show whether spin–orbit coupling has inverted the bands.", "Without spin–orbit coupling, the gap in r²SCAN+rVV10 of a compound of Pb, Bi or Po can be far wider than the real one, as it is in PbTe and Bi₂Te₃.", "With spin–orbit coupling a gap in r²SCAN+rVV10 is usually too narrow, unless the bands are inverted, so it needn't be nearer the real one than the gap without."], "caution": "Some of these results are doubtful; see the notes after them.", "values": {"refractive_index_at_long_wavelengths": 2.54, "electronic_permittivity": 6.44, "refractive_index_at_589_nm": 2.93, "refractive_index_at_589_nm_by_polarisation": {"along a": 3.0, "along b": 2.88, "along c": 2.93}, "birefringence_at_long_wavelengths": 0.021, "birefringence_at_589_nm": 0.119, "abbe_number": null, "onset_of_direct_absorption_at_1_per_μm_eV": 0.9, "onset_above_band_gap_eV": 0.22, "onset_of_direct_absorption_at_10_per_μm_eV": 1.97, "direct_absorption_at_589_nm_per_μm": 13, "efficiency_of_an_ideal_solar_cell_0.5_μm_thick_by_direct_absorption_percent": 20.1}, "structure": {"cell": {"a": 5.989, "b": 7.945, "c": 18.124}, "sites": [["K", "4g", 0, 0.2562, 0], ["K", "4i", 0, 0, 0.2], ["K", "8l", 0, 0.2464, 0.3592], ["Bi", "4j", 0.5, 0, 0.3242], ["Se", "2b", 0, 0.5, 0.5]], "relaxed_in": "r²SCAN+rVV10", "starting_structure": "a calculated one from the Alexandria database"}, "ground_state": {"method": "r²SCAN+rVV10", "program": "dft", "energy_above_hull_meV_per_atom": 21, "magnetic_order": "none"}, "notes_on_the_results": {"notes": ["Spin–orbit coupling takes much of HSE06's gap, so this spectrum, which lacks it, may be far from the real one.", "Every transition is moved up by 0.14 eV, which makes the least direct gap 0.72 eV, as in HSE06. The band gap in HSE06 is 0.69 eV, and without phonons nothing is absorbed between the two.", "The transition across r²SCAN+rVV10's least direct gap, at Γ, is allowed: its Kane energy 2|p|²/m is 1.13 eV, as a mean over polarisations (3.4 along a, 0.00 along b and 0.00 along c).", "Some polarisation reaches 1 per μm at 0.74 eV, and at 1.14 eV all of them do, a spread of 0.39 eV. By axis, it is first reached at 0.74 eV along a, 0.95 eV along b and 1.14 eV along c.", "Up to 8 eV, the mean ε₂, smoothed by 0.1 eV, has peaks of 6.9 at 2.4 eV, 7.2 at 4.2 eV and 2.2 at 7.3 eV.", "Light of 589 nm lies above the direct gap, so the index there is the real part of a complex one, which we haven't tested and which can change fast with the wavelength. The mean index doesn't rise from 656 nm to 486, where it is 2.81 and 2.47, so it has no Abbe number.", "Sunlight (AM1.5G) offers 61.0 mA/cm² above the band gap of 0.69 eV, of which a film 500 nm thick on a mirror, with no reflection at its front, absorbs 53.5. With only the radiative loss of a perfect absorber with that gap, a film's efficiency would be 20.1%.", "Spin–orbit coupling, which is left out, narrows the least direct gap by 0.36 eV, and may move the onsets by as much. A solar cell's efficiency could be far from this one.", "Spin–orbit coupling may invert these bands, which would make this spectrum's edge false."]}, "run_times": {"this_property": ["HSE06 single point with band energies (11 atoms, 48 k-points, bands at 2 k-points): 37 s on 32 vCPUs (Intel Xeon).", "r²SCAN+rVV10 single point with independent-particle optics (11 atoms, 72 k-points, 132 bands, k·p interpolation between the k-points): 87 s on 4 vCPUs (Intel Xeon).", "r²SCAN+rVV10 single point with independent-particle optics (11 atoms, 72 k-points, 1 k-point for the optics, 20 empty bands): 65 s on 4 vCPUs (Intel Xeon).", "Together these used 30 vCPU-minutes."]}}